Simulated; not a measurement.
{"formula": "As2Te3", "space_group": "C2/m", "property": "refractive index and optical absorption", "method": {"name": "r²SCAN+rVV10 by independent particles, moved to HSE06's gap, without excitons, local fields, phonons or spin–orbit coupling", "program": "dft", "known_error": "In our tests on 54 crystals with direct gaps over 1.2 eV, it missed the refractive index measured below the gap by 3% on average, while Abbe numbers were about a quarter too high, and absorption near the edge was often only half the measured."}, "notes": ["Local fields would lower the index and the absorption most for light polarised perpendicular to its chains. If p, d or f levels of Te form a band edge, spin–orbit coupling mixes them, which can shrink the spread between polarisations.", "Coordinates of k are in the reciprocal axes of the conventional cell.", "The remaining notes are on the crystal's structure and ground state.", "Without spin–orbit coupling, a narrow gap in r²SCAN+rVV10 of a compound of Sb, Te, Hg or Tl can be too wide as well as too narrow.", "With spin–orbit coupling a gap in r²SCAN+rVV10 is usually too narrow, so it needn't be nearer the real one than the gap without."], "caution": "Some of these results are doubtful; see the notes after them.", "structure": {"cell": {"a": 14.626, "b": 4.022, "c": 9.992, "beta": 94.76}, "sites": [["As", "4i", 0.1181, 0, 0.4388], ["As", "4i", 0.2951, 0, 0.8587], ["Te", "4i", 0.1284, 0, 0.9681], ["Te", "4i", 0.2787, 0, 0.336], ["Te", "4i", 0.4649, 0, 0.7119]], "relaxed_in": "r²SCAN+rVV10", "starting_structure": "a measured one from the Crystallography Open Database"}, "values": {"refractive_index_at_long_wavelengths": 5.39, "electronic_permittivity": 29.1, "refractive_index_at_589_nm": 5.76, "refractive_index_at_589_nm_by_polarisation": {"along b": 5.32, "at 8° from c": 5.71, "nearly perpendicular to the bc plane": 6.5}, "birefringence_at_long_wavelengths": 1.399, "birefringence_at_589_nm": 1.186, "abbe_number": null, "onset_of_direct_absorption_at_1_per_μm_eV": 0.9, "onset_above_band_gap_eV": 0.14, "onset_of_direct_absorption_at_10_per_μm_eV": 1.15, "direct_absorption_at_589_nm_per_μm": 73, "efficiency_of_an_ideal_solar_cell_0.5_μm_thick_by_direct_absorption_percent": 22.7}, "measured": ["Measured on As2Te3 (phase not stated): refractive index 3.8 (film, wavelength 1-8 um)."], "ground_state": {"method": "r²SCAN+rVV10", "program": "dft", "energy_above_hull_meV_per_atom": 0, "magnetic_order": "none"}, "notes_on_the_results": {"notes": ["Every transition is moved up by 0.24 eV, which makes the least direct gap 0.88 eV, as in HSE06. The band gap in HSE06 is 0.76 eV, and without phonons nothing is absorbed between the two.", "The transition across r²SCAN+rVV10's least direct gap, at a point near k = (0.03, 0, 0.31), is allowed: its Kane energy 2|p|²/m is 2.3 eV, as a mean over polarisations.", "Some polarisation reaches 1 per μm at 0.88 eV, and at 1.08 eV all of them do, a spread of 0.20 eV.", "Up to 8 eV, the mean ε₂, smoothed, has a peak of 44 at 2.3 eV.", "Light of 589 nm lies above the direct gap, so the index there is the real part of a complex one, which we haven't tested and which can change fast with the wavelength. The mean index doesn't rise from 656 nm to 486, where it is 5.80 and 3.92, so it has no Abbe number.", "Sunlight (AM1.5G) offers 57.0 mA/cm² above the band gap of 0.76 eV, of which a film 500 nm thick on a mirror, with no reflection at its front, absorbs 51.7. With only the radiative loss of a perfect absorber with that gap, a film's efficiency would be 22.7%.", "Spin–orbit coupling, which is left out, narrows the least direct gap by 0.22 eV, and may move the onsets by as much.", "The onsets share the error of HSE06's gap. In our tests on 27 semiconductors to which it gave under 1 eV, HSE06 missed the measured gap by 0.2 eV on average."]}, "run_times": {"this_property": ["HSE06 single point with band energies (10 atoms, 60 k-points, bands at 10 k-points): 2.9 min on 16 vCPUs (AMD EPYC).", "r²SCAN+rVV10 single point with independent-particle optics, 2 runs (10 atoms, 120 k-points): 22 s (1 k-point for the optics, 17 empty bands) and 23 min (52 empty bands) on 4 vCPUs.", "Together these used 2.4 vCPU-hours."]}}